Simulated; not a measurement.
{"formula": "CsRb2InP2", "space_group": "Ibam", "property": "relaxed structure and formation energy", "method": {"name": "r²SCAN+rVV10", "program": "dft"}, "notes": ["A learned potential took the relaxation's first steps, and DFT finished it. No distortion of lower symmetry was looked for, except any that an order of spins or orbitals brings, so the crystal may be unstable against one.", "The hull is built from a list of measured and predicted phases of these elements, in the same method. Most of those were relaxed by a learned potential and then loosely by DFT, which in a few left the potential's cell as it was.", "The formation energy is relative to bcc Cs, bcc Rb, fcc In and black P (measured enthalpies usually start from red P or else from white P, which lies higher).", "Our list of phases has no other structure of this formula, so none was compared."], "caution": "Some of these results are doubtful; see the notes after them.", "values": {"formation_energy_eV_per_atom": -0.498, "energy_above_hull_meV_per_atom": 30, "cohesive_energy_eV_per_atom": 2.53, "band_gap_eV": 0.88, "gap_is_direct": true, "least_direct_gap_eV": 0.88, "density_g_per_cm3": 3.77, "volume_Å3_per_atom": 35.33, "magnetic_order": "none", "dimensions_of_bonding": 3, "is_polar": false, "nearest_neighbours_Å": {"In–P": 2.65, "Rb–P": 3.36, "Cs–Cs": 3.5}, "neighbours": {"Cs": "2 Cs at 3.50 Å, 4 P at 3.52 Å and 4 Rb at 4.01 Å", "Rb": "5 P at 3.36 to 4.01 Å, 2 In at 3.58 Å and 2 Cs at 4.01 Å", "In": "4 P at 2.65 Å [InP₄ tetrahedron, angles 97 to 117°]", "P": "2 In at 2.65 Å (83° apart), 4 Rb (1 at 3.36, 1 at 3.44 and 2 at 3.73 Å) and 2 Cs at 3.52 Å"}, "shortest_distances_of_other_pairs_Å": {"In–In": 3.5}, "lowest_mixture_of_other_formulas": [{"formula": "Rb3InP2", "space_group": "Ibam", "share_of_atoms": 0.5, "formation_energy_eV_per_atom": -0.506, "structure_is_by_analogy": true}, {"formula": "Cs2RbInP2", "space_group": "Ibam", "share_of_atoms": 0.5, "formation_energy_eV_per_atom": -0.551, "structure_is_from": "Alexandria"}], "energy_above_that_mixture_meV_per_atom": 30}, "structure": {"cell": {"a": 8.314, "b": 14.567, "c": 7.001}, "sites": [["Cs", "4a", 0, 0, 0.25], ["Rb", "8j", 0.2027, 0.3196, 0], ["In", "4b", 0.5, 0, 0.25], ["P", "8j", 0.1724, 0.5944, 0]], "relaxed_in": "r²SCAN+rVV10", "before_relaxation": {"source": "a calculated one from the Alexandria database", "space_group": "Ibam", "cell": {"a": 8.457, "b": 14.821, "c": 7.139}, "sites": [["Cs", "4a", 0, 0, 0.25], ["Rb", "8j", 0.1885, 0.3151, 0], ["In", "4b", 0.5, 0, 0.25], ["P", "8j", 0.1731, 0.5924, 0]]}}, "notes_on_the_results": {"notes": ["Through its 4 P, In shares edges with 2 In. That count leaves out Cs and Rb.", "No moments survive from a start with parallel spins.", "The band gap is direct, at Γ.", "At its size, the gap in r²SCAN+rVV10 is typically 20 to 40% too narrow, by our tests, and can be under half the real one."], "on_the_method": {"known_error": "On compounds with a large volume per atom in our tests, it missed measured formation enthalpies by 0.06 eV per atom and volumes by 1.7% on average. Its competing phases and elements may have used any of our builds. Put on one zero, their energies agreed within 0.13 meV per atom in nine of ten, but about one magnetic run in fifty ended in another state."}}, "run_times": {"relaxation_and_ground_state": ["The learned potential PET-MAD, first guess at the structure, which DFT may not use (12 atoms): 7 s on 4 vCPUs (AMD EPYC).", "r²SCAN+rVV10 single point (12 atoms, 24 k-points, spin-polarised): 18 s on 4 vCPUs (Intel Xeon).", "r²SCAN+rVV10 relaxation, 2 runs (12 atoms): 8 s (120 k-points, 2 steps) and 15 s (48 k-points, 6 steps) on 16 vCPUs (Intel Xeon).", "r²SCAN+rVV10 single point with band energies (12 atoms, 72 k-points, bands at 54 k-points): 8 s on 16 vCPUs (Intel Xeon).", "r²SCAN+rVV10 single point with band energies, 2 runs (12 atoms, 72 k-points): 22 s (bands at 11 k-points) and 35 s (bands at 7 k-points) on 4 vCPUs (Intel Xeon).", "Together these used 14 vCPU-minutes."]}}